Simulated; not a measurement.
{"formula": "Zr6NiSi2", "space_group": "P-62m", "property": "electric field gradients and quadrupole couplings", "method": {"name": "r²SCAN", "program": "our DFT code", "known_error": "In our tests on 74 crystals, 83 quadrupole couplings of various elements lay typically 10% from the measured ones, and within 25% four times in five, though small ones can be far off."}, "notes": ["The gradients are for atoms at rest. Vzz is the tensor's principal value of largest size. A coupling is the size of eQVzz/h, for the isotope's tabulated quadrupole moment Q (Stone, IAEA, INDC(NDS)-0833, 2021). A site's number counts its element's sites in the structure's order.", "The gradient at Ni is less sure than the known error says. In our repeats of gradients over 0.3 × 10²¹ V/m² that passed our other checks, our DFT code's and VASP's sizes differed by over a quarter at 17 of 48 sites of Ni and 12 of 44 of Ir, against 4% of all others."], "caution": "Some of these results are doubtful; see the notes after them.", "structure": {"cell": {"a": 7.493, "c": 3.577}, "sites": [["Zr", "3f", 0.4129, 0, 0], ["Zr", "3g", 0.7476, 0, 0.5], ["Ni", "1a", 0, 0, 0], ["Si", "2d", "1/3", "2/3", 0.5]], "relaxed_in": "r²SCAN", "starting_structure": "a guess, made by putting other elements into a known structure and scaling its cell"}, "values": {"sites": {"Zr1": {"Vzz_1e21_V_per_m2": -3.01, "asymmetry": 0.04, "isotope": "91Zr", "quadrupole_coupling_size_MHz": 12.8, "highest_NQR_line_MHz": 3.84}, "Zr2": {"Vzz_1e21_V_per_m2": 1.07, "asymmetry": 0.39, "isotope": "91Zr", "quadrupole_coupling_size_MHz": 4.53, "highest_NQR_line_MHz": 1.32}, "Ni": {"Vzz_1e21_V_per_m2": 8.7, "asymmetry": 0.0, "Vzz_axis": "along c", "isotope": "61Ni", "quadrupole_coupling_size_MHz": 34.1, "highest_NQR_line_MHz": 17.0}, "Si": {"Vzz_1e21_V_per_m2": 2.0, "asymmetry": 0.0}}}, "ground_state": {"method": "r²SCAN", "program": "our DFT code", "energy_above_hull_meV_per_atom": 63, "magnetic_order": "none"}, "notes_on_the_results": {"notes": ["By Löwdin's projections, Ni's d orbitals hold 8.74 electrons, and dxy + dx²−y² − (dxz + dyz)/2 − dz² is +0.08, with z along the axis of Vzz. These counts move charge from anions to cations, so they compare only between sites with like neighbours, and to about 0.03 electron. A positive imbalance makes Vzz more positive, but uneven p orbitals, which aren't counted, often outweigh it.", "At Zr1, Zr2 and Si, a coarser mesh of k-points may change the gradient by up to a quarter, or by 0.04 × 10²¹ V/m² where it is small."]}, "run_times": {"this_property": ["Our DFT code, r²SCAN single point with electric field gradients (9 atoms, 2,783 k-points): 23 s on 16 vCPUs (AMD EPYC).", "Our DFT code, r²SCAN single point with electric field gradients (9 atoms, 1,458 k-points): 40 s on 4 vCPUs (AMD EPYC).", "Our DFT code, r²SCAN single point (9 atoms, 686 k-points): 26 s on 4 vCPUs (AMD EPYC).", "Together these used 11 vCPU-minutes."]}}